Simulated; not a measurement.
{"formula": "YHfSbO6", "space_group": "P-31c", "property": "Seebeck coefficient against doping and temperature", "of": {"carriers": "holes"}, "method": {"name": "Boltzmann equation at a constant relaxation time, on r²SCAN's bands with spin–orbit coupling", "program": "The DFT code and BoltzTraP2 26.3.1", "known_error": "In our only tests with gaps over 1 eV in r²SCAN, on three oxides and TiCoSb, whose gaps reach 2.2 eV, it fell short of all 14 measured coefficients, typically by a third. Our checks add no k-points between the lines that a note describes, so a value can occasionally be off by several times what they show, above all where many bands cross near an edge, as in a supercell."}, "notes": ["Each mass is that of one parabolic band with as many holes and the same conductivity or Seebeck coefficient.", "The values without an axis are for grains of all orientations side by side.", "While one sign of carrier conducts, the coefficient depends on how the relaxation time changes with energy, and not on its length. The second set of values has scattering in proportion to the density of states, which in doped crystals missed measurements by more, nearly always falling short, and sometimes had the wrong sign.", "Doping only moves the Fermi level in the static crystal's bands, which is crude at 10²¹ per cm³. Phonon drag and polarons are left out, and whether the crystal can be so doped or so heated isn't calculated.", "The remaining notes are on the crystal's structure and ground state.", "The gap in r²SCAN is typically 20 to 30% too narrow, by our tests."], "caution": "Some of these results are doubtful; see the notes after them.", "values": {"net_doping_per_cm3": [1e+18, 1e+19, 1e+20, 1e+21], "seebeck_coefficient_microvolt_per_K": {"300 K": [829, 631, 433, 236], "600 K": [875, 677, 478, 279], "900 K": [895, 697, 498, 298]}, "seebeck_coefficient_with_scattering_by_density_of_states_microvolt_per_K": {"300 K": [792, 593, 397, 219], "600 K": [880, 682, 484, 288], "900 K": [906, 707, 509, 310]}, "seebeck_coefficient_by_axis_microvolt_per_K": {"a": {"300 K": [826, 628, 430, 233], "600 K": [871, 673, 474, 275], "900 K": [894, 695, 497, 297]}, "c": {"300 K": [831, 633, 434, 238], "600 K": [877, 679, 480, 281], "900 K": [896, 697, 499, 299]}}, "conductivity_over_relaxation_time_1e18_per_ohm_m_s": {"300 K": [0.0049, 0.049, 0.48, 4.7], "600 K": [0.004, 0.04, 0.4, 3.9], "900 K": [0.0034, 0.034, 0.34, 3.4]}, "conductivity_over_relaxation_time_by_axis_1e18_per_ohm_m_s": {"a": {"300 K": [0.0028, 0.028, 0.28, 2.7], "600 K": [0.0022, 0.022, 0.22, 2.2], "900 K": [0.0019, 0.019, 0.19, 1.9]}, "c": {"300 K": [0.009, 0.09, 0.89, 8.6], "600 K": [0.0075, 0.075, 0.75, 7.3], "900 K": [0.0065, 0.065, 0.65, 6.4]}}, "fermi_level_below_the_valence_band_top_eV": {"300 K": [-0.19, -0.13, -0.07, 0.0], "600 K": [-0.42, -0.31, -0.19, -0.06], "900 K": [-0.67, -0.5, -0.32, -0.13]}, "conductivity_mass_in_electron_masses": {"300 K": [5.8, 5.8, 5.8, 6.0], "600 K": [7.1, 7.1, 7.1, 7.2], "900 K": [8.2, 8.2, 8.2, 8.3]}, "seebeck_mass_in_electron_masses": {"300 K": [13, 13, 13, 13], "600 K": [9.6, 9.6, 9.6, 9.2], "900 K": [7.5, 7.5, 7.4, 7.2]}, "highest_power_factor_over_relaxation_time_1e10_W_per_m_K2_s": {"300 K": 26, "600 K": 30, "900 K": 30}, "doping_at_that_power_factor_per_cm3": {"300 K": 1e+21, "600 K": 1e+21, "900 K": 1e+21}, "seebeck_coefficient_at_that_power_factor_microvolt_per_K": {"300 K": 236, "600 K": 279, "900 K": 298}, "gap_of_these_bands_eV": 4.37}, "structure": {"cell": {"a": 5.339, "c": 9.635}, "sites": [["Y", "2b", 0, 0, 0], ["Hf", "2c", "1/3", "2/3", 0.25], ["Sb", "2d", "2/3", "1/3", 0.25], ["O", "12i", 0.0139, 0.3627, 0.6369]], "relaxed_in": "r²SCAN", "starting_structure": "a calculated one from the Alexandria database"}, "ground_state": {"method": "r²SCAN", "program": "dft", "energy_above_hull_meV_per_atom": 72, "magnetic_order": "none"}, "notes_on_the_results": {"notes": ["The holes are so heavy that they may hop rather than move in bands, which the calculation assumes.", "The bands have a gap of 4.37 eV, against a gap of 4.38 eV without spin–orbit coupling.", "Within 0.3 eV of their top, the valence bands have maxima at Γ (one valley), at M (one valley, 0.01 eV lower), at Γ (one valley, 0.02 eV lower), at a point near k = (0.67, −0.33, 0.27) (2 valleys, 0.15 eV lower) and further off at other points. Here k is in the reciprocal axes of the conventional cell. Valleys with a barrier of under 15 meV between them count as one. Where two bands cross, the interpolation can make the crossing look like a valley.", "The sums count the calculated bands' states within 1.2 eV of the band edges, with BoltzTraP2's limit on the Fermi function's argument (fd._FD_XMAX) set to 60. For the second set, our script finds the mean squared velocity at each energy in bins of 0.005 meV, on up to eight randomly shifted k-meshes.", "BoltzTraP2 interpolated the bands from 312 k-points that symmetry leaves distinct, and misses further points near the edges by about 2 meV. The crystal's lattice planes lie up to 9.6 Å apart, so each k-point near a band edge was put on a line of 16 across the zone, at right angles to those planes. As a check, the sums were repeated with lines of half as many, and with a Fourier series that is smoother from one line to the next, each time with other random shifts. That changes the given tables of Seebeck coefficients and conductivities by 4% or less, with a coefficient's size taken as at least 86 μV/K and at most 500.", "The highest power factor is sought among the dopings of 10¹⁷ to 10²¹ per cm³ that give the coefficient the carriers' own sign, and leave the Fermi level within 0.5 eV of the gap. At 300, 600 and 900 K it is still rising at one of those limits."]}, "run_times": {"this_property": ["r²SCAN+SOC single point with band energies, 3 runs (18 atoms, 48 k-points): from 5 s (bands at 3 k-points) to 55 s (bands at 101 k-points) on 16 vCPUs, summing to 80 s.", "r²SCAN+SOC single point with band energies (18 atoms, 48 k-points, bands at 222 k-points): 78 s on 16 vCPUs (Intel Xeon).", "BoltzTraP2, band interpolation and Boltzmann transport, 3 runs (18 atoms, 16 bands): from 20 s (168 irreducible k-points) to 29 s (312 irreducible k-points) on 4 vCPUs (AMD EPYC), summing to 76 s.", "BoltzTraP2, band interpolation and search for valleys (18 atoms, 16 bands, 96 irreducible k-points): 2 s on 4 vCPUs (Intel Xeon).", "Together these used 47 vCPU-minutes."]}}